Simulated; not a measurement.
{"formula": "Y6NpO12", "space_group": "R-3", "property": "relaxed structure and formation energy", "method": {"name": "r²SCAN", "program": "dft", "known_error": "On compounds of Pa to Cm in our tests, with or without rVV10, it missed over 50 measured formation enthalpies by 0.07 to 0.08 eV per atom and 147 volumes by 2.2% on average."}, "notes": ["A learned potential took the relaxation's first steps, and DFT finished it. No distortion of lower symmetry was looked for, except any that an order of spins or orbitals brings, so the crystal may be unstable against one.", "The values with spin–orbit coupling rest on a further run, with no atom moved and the spins started along c. All the others leave it out. With Pa to Cm we haven't tested the coupling's effect on the formation energy against measurement, and it can differ much between functionals and between programs.", "The hull is built from a list of measured and predicted phases of these elements, in the same method. Most of those were relaxed by a learned potential and then loosely by DFT, which in a few left the potential's cell as it was.", "In our tests the cohesive energies of 22 transition metals missed by 0.4 eV per atom on average, and a compound carries its elements' errors in proportion.", "In our tests the cohesive energies of Th to Cm missed by up to 1 eV per atom.", "A label such as O1 counts that element's sites, in the structure's order.", "The formation energy is relative to hcp Y (ferromagnetic in r²SCAN, unlike the real metal; the moments lower that metal by about 40 meV per Y atom), α-Np and O₂ molecules.", "Our list of phases has no other structure of this formula, so none was compared.", "A partly filled 5f shell has several states in r²SCAN, and a calculation can end in one that is up to 0.1 eV per atom above the lowest, with another gap and another ranking of the magnetic orders.", "The moments on neptunium are the spins alone, without the orbital moment, which opposes the spin and is usually as large or larger. The real moments on neptunium, and their order, may be quite different, or they may vanish.", "Neptunium has no stable isotope, so this crystal is radioactive.", "With spin–orbit coupling a gap in r²SCAN is usually too narrow, so it needn't be nearer the real one than the gap without.", "r²SCAN can choose the wrong magnetic order, or give one to a crystal that really has none."], "caution": "Some of these results are doubtful; see the notes after them.", "values": {"formation_energy_eV_per_atom": -3.783, "energy_above_hull_meV_per_atom": 0, "cohesive_energy_eV_per_atom": 7.11, "band_gap_eV": 2.24, "gap_is_direct": false, "least_direct_gap_eV": 2.25, "density_g_per_cm3": 6.0, "volume_Å3_per_atom": 14.01, "magnetic_order": "ferromagnetic", "kind_of_order_is_decided_in_this_method": false, "net_moment_μB_per_formula_unit": 1.0, "formation_energy_with_spin_orbit_eV_per_atom": -3.8, "band_gap_with_spin_orbit_eV": 1.88, "dimensions_of_bonding": 3, "is_polar": false, "nearest_neighbours_Å": {"Np–O": 2.07, "Y–O": 2.21}, "neighbours": {"Y": "7 O (6 at 2.21 to 2.38 and 1 at 2.72 Å)", "Np": "6 O at 2.07 Å [NpO₆ octahedron, angles 84 to 96°]", "O1": "4 Y at 2.21 to 2.30 Å", "O2": "1 Np at 2.07 Å and 3 Y (1 at 2.37, 1 at 2.38 and 1 at 2.72 Å)"}, "shortest_distances_of_other_pairs_Å": {"Y–Y": 3.54, "Y–Np": 3.67}, "lowest_mixture_of_other_formulas": [{"formula": "Y2O3", "space_group": "Ia-3", "share_of_atoms": 0.526, "formation_energy_eV_per_atom": -3.871, "structure_is_from": "the Materials Project"}, {"formula": "Y2NpO6", "space_group": "P4_2/mnm", "share_of_atoms": 0.474, "formation_energy_eV_per_atom": -3.552, "structure_is_from": "Alexandria"}], "energy_above_that_mixture_meV_per_atom": -64}, "structure": {"cell": {"a": 9.913, "c": 9.384}, "sites": [["Y", "18f", 0.0384, 0.2517, 0.6418], ["Np", "3a", 0, 0, 0], ["O", "18f", 0.0304, 0.2213, 0.3985], ["O", "18f", 0.0372, 0.1949, 0.887]], "relaxed_in": "r²SCAN", "before_relaxation": {"source": "a calculated one from the Alexandria database", "space_group": "R-3", "cell": {"a": 9.999, "c": 9.473}, "sites": [["Y", "18f", 0.038, 0.2516, 0.6413], ["Np", "3a", 0, 0, 0], ["O", "18f", 0.0303, 0.221, 0.3985], ["O", "18f", 0.0355, 0.1935, 0.8865]]}}, "notes_on_the_results": {"notes": ["Another state ties with parallel spins, which are shown by convention.", "The lowest orders that were compared lie within 1 meV per magnetic atom of each other, so in this method the crystal would order only below about 10 K, if at all, unless other pairs of spins couple more strongly.", "Through its 7 O, Y shares edges with 8 Y and 1 Np, and corners with 2 Y and 1 Np. Through its 6 O, Np shares edges with 6 Y, and corners with 6 Y.", "The relaxed crystal is itself among the listed phases, one built by analogy with a form of Y₆UO₁₂.", "The magnetic order is undecided, since the lowest states are too close to rank with confidence.", "The band gap is indirect, from Γ to the zone-boundary point k = (0.5, 0, 0.5). Both edges of the gap belong to the majority spin. The least direct gap within one spin lies at a point near k = (0.46, −0.06, 0.19). r²SCAN puts the filled 5f levels of neptunium too high and the empty ones too low, so the real gap may be much wider than r²SCAN's, as it was by 1.5 to 2 eV in our tests of three dioxides. Here k is in the reciprocal axes of the conventional cell."]}, "run_times": {"relaxation_and_ground_state": ["The learned potential PET-OMat, first guess at the structure, which DFT may not use (19 atoms): 10 s on 4 vCPUs (AMD EPYC).", "r²SCAN single point, 5 runs (19 atoms): from 6 s (3×3×3 k-mesh, light settings) to 35 s (54 k-points, spin-polarised) on 4 vCPUs (Intel Xeon), summing to 96 s.", "r²SCAN single point, 9 runs (spin-polarised): from 14 s to 56 s (both of those: 38 atoms, 16 k-points, light settings) on 16 vCPUs, summing to 3.9 min.", "r²SCAN relaxation (19 atoms, 54 k-points, spin-polarised, 6 steps): 33 s on 16 vCPUs (AMD EPYC).", "r²SCAN single point with band energies, 3 runs (19 atoms, spin-polarised): from 11 s (3×3×3 k-mesh, bands at 17 k-points) to 25 s (160 k-points, bands at 63 k-points) on 16 vCPUs, summing to 60 s.", "r²SCAN+SOC single point with band energies, 2 runs (19 atoms, 3×3×3 k-mesh): 48 s (bands at 17 k-points) and 7.4 min (with a search for the band edges over many further k-points) on 16 vCPUs.", "Together these used 3.8 vCPU-hours."]}}